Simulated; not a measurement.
{"formula": "NbAlB", "space_group": "Cmcm", "property": "orbital make-up of the electronic states", "method": {"name": "r²SCAN, with Löwdin's projections of the states", "program": "our DFT code", "known_error": "In our tests on 61 crystals, our DFT code and VASP agreed within 0.05 eV on a centre and 1 point on a share nine times in ten, but another choice of orbitals often changes a share by 10 to 60% of itself, and typically moves a centre by 0.1 eV, or by 0.3 for an early metal's d and 0.7 for a metal's p."}, "notes": ["Our DFT code projects the states on free atoms' orbitals, made orthogonal by Löwdin's method, and our own script averages over energy, so counts and shares are approximate.", "A shell's centre is the mean energy of the middle 80% of its filled states, over all its element's atoms, and its marks are the means around their 10% and 90% points. Its count includes its share of the bonds, so a formally empty shell has one too.", "Energies are from the Fermi level, and states are counted down to −17 eV. A shell may have gaps between its marks, so its centre is a mean and needn't be a level. Weight in a distant band can pull a mark far out, and the centre too.", "Densities of states are of both spins, and are converged to about 5%, except beside narrow peaks and in dips. Those at the Fermi level are averaged over about 0.1 eV, so beside a steep edge they take in its tail.", "The rest of the states lies in shells that aren't named, such as most elements' outer s, or in no orbital, as between the atoms. Most metals' empty p shells aren't projected on, so their neighbours' counts and shares take in part of that weight."], "values": {"filled_shells": {"Nb 4d": {"electrons_per_atom": 4.3, "centre_eV": -2.79, "lower_mark_eV": -7.0, "upper_mark_eV": -0.5}, "Al 3p": {"electrons_per_atom": 2.1, "centre_eV": -3.64, "lower_mark_eV": -7.9, "upper_mark_eV": -0.8}, "B 2p": {"electrons_per_atom": 2.5, "centre_eV": -4.65, "lower_mark_eV": -8.8, "upper_mark_eV": -1.9}}, "states_at_the_fermi_level_per_eV_per_atom": 0.38, "mean_states_per_eV_per_atom_in_ranges_from_the_fermi_level": {"−1.5 to 0 eV": 0.49, "−0.3 to 0 eV": 0.42, "0 to 0.3 eV": 0.34, "0 to 1.5 eV": 0.26}, "shares_at_the_fermi_level_percent": {"Nb 4d": 74, "Al 3p": 14, "B 2p": 6, "the rest": 6}, "states_at_the_fermi_level_per_eV_per_atom_of_its_element": {"Nb 4d": 0.85, "Al 3p": 0.16, "B 2p": 0.072}}, "structure": {"cell": {"a": 3.33, "b": 14.638, "c": 3.109}, "sites": [["Nb", "4c", 0, 0.0885, 0.25], ["Al", "4c", 0, 0.2992, 0.25], ["B", "4c", 0, 0.4697, 0.25]], "relaxed_in": "r²SCAN", "starting_structure": "a calculated one from the Alexandria database"}, "ground_state": {"method": "r²SCAN", "program": "our DFT code", "energy_above_hull_meV_per_atom": 84, "magnetic_order": "none"}, "notes_on_the_results": {"notes": ["Within 1.5 eV of the Fermi level the density of states, per eV and atom and averaged over about 0.1 eV, is highest (0.61) at −1.15 eV. Within 1.5 eV of the Fermi level it is lowest (0.14) at +1.10 eV."]}, "run_times": {"this_property": ["Our DFT code, r²SCAN single point with density of states (6 atoms, 11×11×11 k-mesh, 8,400-point k-mesh for the density of states): 13 s on 16 vCPUs (AMD EPYC)."]}}